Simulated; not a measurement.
{"formula": "BaAg2As2", "space_group": "I4/mmm", "property": "surface energy and work function", "of": {"face": "(1 0 3)", "termination": "Ag, with As at 0.28 Å beneath it as cut"}, "method": {"name": "r²SCAN on a slab", "program": "dft"}, "notes": ["The cut breaks 9.9 Ba–As (3.49 Å), 4.9 Ag–Ag (3.23 Å), 4.9 Ag–As (2.74 Å) and 2.5 As–As (2.60 Å) bonds per nm², for the two new faces together.", "The slab is bare and stoichiometric. A learned potential (PET-OMat) chose its cut and starting positions, from which r²SCAN relaxed it."], "caution": "Some of these results are doubtful; see the notes after them.", "structure": {"cell": {"a": 4.574, "c": 11.255}, "sites": [["Ba", "2a", 0, 0, 0], ["Ag", "4d", 0, 0.5, 0.25], ["As", "4e", 0, 0, 0.3844]], "relaxed_in": "r²SCAN", "starting_structure": "a measured one from the Crystallography Open Database", "slab": {"atoms": 25, "thickness_A": 14.5, "surface_cell": {"a": 4.57, "b": 9.16, "gamma": 104.5}}}, "values": {"surface_energy_J_per_m2": null, "work_function_eV": null}, "ground_state": {"method": "r²SCAN", "program": "dft", "energy_above_hull_meV_per_atom": 17, "magnetic_order": "none"}, "notes_on_the_results": {"notes": ["More than 3.5 Å below the face, neighbouring atoms move 0.5 Å against each other as the slab relaxes, so it may no longer be a piece of this crystal. So its figures are unreliable, and none is given as a value."], "on_the_method": {"known_error": "None applies, since it gives no value."}}, "run_times": {"this_property": ["The learned potential PET-OMat, first guess at the structure, which DFT may not use (5 atoms): 11 s on 4 vCPUs (AMD EPYC).", "The learned potential PET-OMat, screening and relaxations of candidate slabs, 3 runs (at most 112 atoms): from 34 s (1 face) to 2.8 min (12 faces) on 16 vCPUs, summing to 4.2 min.", "r²SCAN relaxation in a fixed cell, 4 runs (cell with vacuum): from 38 s (20 atoms, 64 k-points, 5 steps) to 2.7 min (40 atoms, 24 k-points, 10 steps) on 16 vCPUs (AMD EPYC), summing to 5.5 min.", "r²SCAN single point, 6 runs: from 28 s (10 atoms, 972 k-points) to 1.7 min (40 atoms, 54 k-points, cell with vacuum) on 16 vCPUs (AMD EPYC), summing to 5.2 min.", "r²SCAN single point, 2 runs (5 atoms): 51 s (2,304 k-points) and 65 s (1,656 k-points) on 4 vCPUs (AMD EPYC).", "Together these used 4.1 vCPU-hours.", "These runs were for 4 cuts of its faces together."]}}